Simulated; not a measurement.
{"formula": "VS2", "space_group": "P-3m1", "property": "optical response and colour of a metal", "method": {"name": "r²SCAN+rVV10", "program": "dft", "known_error": "In our tests on 21 metals, its reflectance near 633 nm missed the measured one by 4 percentage points in the median, but by 19 to 28 in copper, TiN and AuAl₂, and in an earlier test by 38 in VN."}, "notes": ["The spectrum is that of independent particles, without local fields or spin–orbit coupling. The free electrons' damping isn't calculated, but taken as 0.1 eV. The transitions between bands are smeared by 0.1 eV, and their lifetimes, which would smooth peaks and dips, are left out.", "A reflectance is a flat surface's at normal incidence, and the colour is that of its mirror reflection in daylight. They and ε are means over polarisations. The film is free-standing and has that mean ε, and the sunlight is AM1.5G. The sphere is far smaller than the wavelength, and a value for a range is a mean over photon energy. The dip is the lowest clear local minimum from 390 to 750 nm, and its place is only rough.", "These are the figures of the magnetic order that is given, and can change much with that order. The plasma energy and colour can be far off if the moments are false. Local fields would change ε most for light polarised perpendicular to its layers.", "The remaining notes are on the crystal's structure and ground state.", "A real form can lie above another if it is made at high pressure or temperature. DFT can also misrank two forms, as r²SCAN puts rutile above anatase, and hcp Co above bcc.", "r²SCAN+rVV10 can give a metal moments that are too large, or that the real one lacks, and can choose the wrong order."], "caution": "Some of these results are doubtful; see the notes after them.", "structure": {"cell": {"a": 3.257, "c": 5.745}, "sites": [["V", "1a", 0, 0, 0], ["S", "2d", "1/3", "2/3", 0.2473]], "relaxed_in": "r²SCAN+rVV10", "starting_structure": "a calculated one from the Alexandria database"}, "values": {"unscreened_plasma_energy_of_free_electrons_eV": null, "polarisation_of_plasmon_and_onset": "none, as they are those of the mean ε", "lowest_plasmon_eV": null, "interband_onset_eV": null, "reflectance_percent": {"450 nm": 32, "550 nm": 44, "633 nm": 42, "650 nm": 42}, "permittivity_at_633_nm": {"ε1": 6.1, "ε2": 14}, "dip_in_reflectance": {"wavelength_nm": 410, "reflectance_percent": 27}, "interband_ε2": {"0.5 eV": 33, "0.75 eV": 27, "1 eV": 30, "1.25 eV": 19, "1.5 eV": 10, "2 eV": 14, "3 eV": 5.5, "5 eV": 9.9}, "colour_CIELAB": {"L*": 71, "a*": -6, "b*": 12, "C*": 13}, "sunlight_absorbed_by_an_opaque_piece_percent": 57, "daylight_through_a_10_nm_film_percent": 36, "width_of_hyperbolic_range_eV": 0.0, "absorption_of_a_small_sphere_in_water_um2_per_um3": {"400 to 700 nm": 16, "700 to 1350 nm": 5.6}, "mean_interband_ε2_from_800_to_2500_nm": 23}, "ground_state": {"method": "r²SCAN+rVV10", "program": "dft", "energy_above_hull_meV_per_atom": 27, "magnetic_order": "ferromagnetic", "kind_of_order_is_decided_in_this_method": false}, "notes_on_the_results": {"notes": ["In this method it is a semimetal, whose few free carriers depend on how the Fermi level is smeared. Their plasma energy comes out about 0.5 eV (0.6 across c and 0.3 along c), which is too rough to count as a value, and the plasmon gets none either.", "Up to 8 eV, the mean ε₂ of the transitions between bands has local peaks of 36 at 0.4 eV, 14 at 2.0 eV and 12 at 3.9 eV. It is already over 1 at 0.3 eV, the lowest energy that is looked at, so no onset is given.", "At 633 nm, by axis, ε is 4.6 + 17i across c and 9.2 + 6.6i along c. Depending on the polarisation, it reflects 47% across c and 32% along c, a contrast of 16 points by the unrounded values.", "Between 0.5 and 5 eV, a small sphere of it in water absorbs with its most prominent peak at 2.72 eV, where its cross-section for each volume is 24 μm² per μm³ and ε is 0.39 + 7.3i for the polarisation that absorbs most. By 5 eV that cross-section has risen further, to 52. The sphere's plasmon needs ε₁ near −3.5 and a small ε₂.", "From 6.02 eV to 7.06 eV, ε₁ is negative for one polarisation and positive for another, and that is the widest of several such stretches. But to count as hyperbolic it has to be larger in size than ε₂ in both, and no such range is 0.05 eV wide. Within that stretch it comes nearest at 6.84 eV, where ε is −1.4 + 3.1i across c and 0.77 + 4.7i along c.", "The remaining notes are on the crystal's structure and ground state.", "The crystal's relaxation moved far from the starting structure.", "The crystal's relaxation began in space group C2/m with 3 atoms in the primitive cell, and ended within 0.03 Å of the higher symmetry of space group P-3m1.", "Another structure of this formula, one from the Materials Project in space group P6_3/mmc, lies 13 meV per atom below the crystal.", "The magnetic order is undecided, since the lowest states are too close to rank with confidence.", "The ground state's bands, in r²SCAN+rVV10, touch or overlap only slightly, and that functional can close a real gap."]}, "run_times": {"this_property": ["r²SCAN+rVV10 single point with independent-particle optics (3 atoms, 4,000 k-points, 35 bands, k·p interpolation between the k-points, spin-polarised): 43 s on 16 vCPUs (AMD EPYC)."]}}